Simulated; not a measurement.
{"formula": "LaAuIn", "space_group": "P-62m", "property": "Bader charges", "method": {"name": "r²SCAN, with Bader's analysis of the density", "program": "our DFT code", "known_error": "In our tests on over 100 crystals, our DFT code's and VASP's mean charges of an element differed by 0.01 e in the median, and by about 0.3 e at most, in perchlorates, where our DFT code's match a calculation with all the electrons."}, "notes": ["Sites are numbered by element in the order of the structure's list, and are given only where an element's atoms differ by 0.05 e or more.", "A Bader charge is not an oxidation state: in a salt it's usually smaller, and in an alloy it also counts how the atoms share the space.", "Our own script averages the atoms' charges, and gives any maximum of the density on a bond between two like atoms of a non-metal or metalloid to those atoms.", "Electrons between the atoms, as in an electride, count as an atom's unless the density has a maximum there.", "The values leave out spin–orbit coupling."], "caution": "The crystal's structure or ground state is in some doubt; see the notes after the results.", "structure": {"cell": {"a": 7.854, "c": 4.287}, "sites": [["La", "3f", 0.4137, 0, 0], ["Au", "1a", 0, 0, 0], ["Au", "2d", "1/3", "2/3", 0.5], ["In", "3g", 0.7542, 0, 0.5]], "relaxed_in": "r²SCAN", "starting_structure": "a measured one from the Crystallography Open Database"}, "values": {"mean_charges_e": {"La": 1.51, "Au": -1.46, "In": -0.05}, "charges_of_unlike_sites_e": {"Au1": -1.35, "Au2": -1.51}, "mean_basin_volumes_Å3": {"La": 23.0, "Au": 28.9, "In": 24.4}}, "ground_state": {"method": "r²SCAN", "program": "our DFT code", "energy_above_hull_meV_per_atom": 0, "magnetic_order": "none"}, "notes_on_the_results": {"notes": ["The remaining notes are on the crystal's structure and ground state.", "Learned potentials relaxed some other structures of this formula and put them higher, and DFT didn't calculate them, so one may still be lower."]}, "run_times": {"this_property": ["Our DFT code, r²SCAN single point with Bader charges (9 atoms, 588 k-points): 29 s on 4 vCPUs (AMD EPYC)."]}}